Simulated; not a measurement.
{"formula": "VCrB", "space_group": "Cmcm", "property": "altermagnetism and spin splitting", "method": {"name": "r²SCAN", "program": "dft", "known_error": "Its classing of a given order agreed with a second analysis for all 137 antiferromagnets in our tests, so it is as sure as the calculated order and structure."}, "notes": ["In the calculated order, spins are opposed in all of the Cr–Cr pairs at 2.51 Å and in all of the Cr–V pairs at 2.63 Å. The real crystal's pattern can be another.", "The remaining notes are on the crystal's structure and ground state.", "r²SCAN puts the magnetic metals Cr, Fe and Co too low in energy beside many of their compounds, so one that has been made can seem unstable, most of all where that element is among its competing phases.", "r²SCAN can give a metal moments that are too large, or that the real one lacks, and can choose the wrong order."], "values": {"is_altermagnet": false, "largest_spin_moment_within_a_sphere_μB": 1.85}, "structure": {"cell": {"a": 2.988, "b": 13.842, "c": 2.959}, "sites": [["V", "4c", 0, 0.0862, 0.25], ["Cr", "4c", 0, 0.2994, 0.25], ["B", "4c", 0, 0.4652, 0.25]], "relaxed_in": "r²SCAN", "starting_structure": "a calculated one from the Alexandria database"}, "ground_state": {"method": "r²SCAN", "program": "dft", "energy_above_hull_meV_per_atom": 81, "magnetic_order": "antiferromagnetic"}, "notes_on_the_results": {"notes": ["It isn't an altermagnet, since an inversion takes one spin's atoms to the other's, which makes the two spins' bands the same at every k-point. None of the orders that were searched is one."]}}